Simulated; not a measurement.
{"formula": "CaPdAuGe", "space_group": "P4/nmm", "property": "electric field gradients and quadrupole couplings", "method": {"name": "r²SCAN", "program": "our DFT code", "known_error": "These runs use's own PAW data, which differ from the ground state's."}, "notes": ["The gradients are for atoms at rest. Vzz is the tensor's principal value of largest size. A coupling is the size of eQVzz/h, for the isotope's tabulated quadrupole moment Q (Stone, IAEA, INDC(NDS)-0833, 2021).", "Spin–orbit coupling is left out, which can move the gradients at and beside Au. In our tests it moved some heavy elements' by next to nothing, and Bi's in Bi₂Se₃ by over half."], "caution": "Some of these results are doubtful; see the notes after them.", "values": {"sites": {"Ca": {"Vzz_1e21_V_per_m2": -0.72, "asymmetry": 0.0, "isotope": "43Ca", "quadrupole_coupling_size_MHz": 0.709, "highest_NQR_line_MHz": 0.152}, "Pd": {"Vzz_1e21_V_per_m2": 1.12, "asymmetry": 0.0, "isotope": "105Pd", "quadrupole_coupling_size_MHz": 17.8, "highest_NQR_line_MHz": 5.35}, "Au": {"Vzz_1e21_V_per_m2": -12.9, "asymmetry": 0.0, "Vzz_axis": "along c (towards a neighbouring Ge)", "isotope": "197Au", "quadrupole_coupling_size_MHz": 170, "highest_NQR_line_MHz": 85.0}, "Ge": {"Vzz_1e21_V_per_m2": 2.55, "asymmetry": 0.0, "isotope": "73Ge", "quadrupole_coupling_size_MHz": 12.1, "highest_NQR_line_MHz": 2.02}}}, "structure": {"origin_choice": 2, "cell": {"a": 4.068, "c": 9.718}, "sites": [["Ca", "2c", 0.25, 0.25, 0.2756], ["Pd", "2a", 0.75, 0.25, 0], ["Au", "2c", 0.25, 0.25, 0.5829], ["Ge", "2c", 0.25, 0.25, 0.8501]], "relaxed_in": "r²SCAN", "starting_structure": "a calculated one from the Alexandria database"}, "ground_state": {"method": "r²SCAN", "program": "our DFT code", "energy_above_hull_meV_per_atom": 66, "magnetic_order": "none"}, "notes_on_the_results": {"notes": ["By Löwdin's projections in our DFT code, Au's d orbitals hold 9.71 electrons, and dxy + dx²−y² − (dxz + dyz)/2 − dz² is +0.06, with z along the axis of Vzz. These counts move charge from anions to cations, so they compare only between sites with like neighbours, and to about 0.03 electron. A positive imbalance makes Vzz more positive, but uneven p orbitals, which aren't counted, often outweigh it.", "The gradient at Pd is what is left of large parts that cancel. In our repeats of gradients over 0.3 × 10²¹ V/m² that passed our other checks, our DFT code's and VASP's sizes differed by over a quarter at 3 of 36 sites of Pd.", "The gradient at Au is less sure than the known error says. Those of linear gold(I) were 11 to 38% too small, and those of square-planar gold(III) up to 1.9 mm/s off, most of all where the measured one is near zero.", "At Ca, Pd and Ge, a coarser mesh of k-points may change the gradient by up to a quarter, or by 0.04 × 10²¹ V/m² where it is small."]}, "run_times": {"this_property": ["Our DFT code, r²SCAN single point with electric field gradients (8 atoms, 2,352 k-points): 64 s on 4 vCPUs (Intel Xeon).", "Our DFT code, r²SCAN single point with electric field gradients on a coarser k-mesh as a check (8 atoms, 1,152 k-points): 26 s on 4 vCPUs (Intel Xeon).", "Our DFT code, r²SCAN single point (8 atoms, 576 k-points): 19 s on 4 vCPUs (AMD EPYC).", "Together these used 7.3 vCPU-minutes."]}}